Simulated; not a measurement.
{"formula": "SrPtPuO6", "space_group": "P-31c", "property": "magnetic ground state among collinear orders", "method": {"name": "r²SCAN", "program": "dft", "known_error": "On compounds of Ce, Yb and the actinides in our tests, it told rightly whether a magnet has a net moment or is an antiferromagnet in 29 of 41, and gave moments to 30 of 43 that have no magnetic order."}, "notes": ["The moments are spins alone, and a site's is that within a sphere whose radius is about 0.4 of its atom's shortest bond.", "A partly filled 5f shell has several states in r²SCAN, and a calculation can end in one that is up to 0.1 eV per atom above the lowest, with another gap and another ranking of the magnetic orders.", "The moments on plutonium are the spins alone, without the orbital moment, which opposes the spin and is usually as large or larger. The real moments on plutonium, and their order, may be quite different, or they may vanish.", "r²SCAN puts the filled 5f levels of plutonium too high and the empty ones too low, so the real gap may be much wider than r²SCAN's, as it was by 1.5 to 2 eV in our tests of three dioxides."], "caution": "Some of these results are doubtful; see the notes after them.", "values": {"magnetic_order": "ferromagnetic", "kind_of_order_is_decided_in_this_method": false, "net_moment_μB_per_formula_unit": 2.0, "magnetisation_T": 0.17, "site_moments_μB": {"Pu": 2.14, "O": -0.08}, "with_spin_orbit": {"sizes_of_spin_moments_μB": {"Pu": 1.95}, "net_spin_moment_μB_per_formula_unit": 1.9}, "without_it_on_the_same_k_points": {"sizes_of_spin_moments_μB": {"Pu": 2.14}, "net_spin_moment_μB_per_formula_unit": 2.0}, "list_of_orders_from_another_structure_or_filling": [{"order": "parallel spins", "energy_meV_per_magnetic_atom": 0}, {"order": "spins opposed in 2/3 of the Pu–Pu pairs at 5.31 Å, none at 6.30 Å and half at 6.33 Å", "energy_meV_per_magnetic_atom": 0.1}, {"order": "spins opposed in none of the Pu–Pu pairs at 5.31 Å, all at 6.30 Å and all at 6.33 Å", "energy_meV_per_magnetic_atom": 0.1}, {"order": "spins opposed in 2/3 of the Pu–Pu pairs at 5.31 Å, all at 6.30 Å and half at 6.33 Å", "energy_meV_per_magnetic_atom": 0.4}]}, "structure": {"cell": {"a": 5.311, "c": 11.055}, "sites": [["Sr", "2b", 0, 0, 0], ["Pt", "2c", "1/3", "2/3", 0.25], ["Pu", "2d", "2/3", "1/3", 0.25], ["O", "12i", 0.0094, 0.3632, 0.1479]], "relaxed_in": "r²SCAN", "starting_structure": "a calculated one from the Alexandria database"}, "ground_state": {"method": "r²SCAN", "program": "dft", "energy_above_hull_meV_per_atom": 72}, "notes_on_the_results": {"notes": ["The values with spin–orbit coupling rest on a further run, with no atom moved and the spins started along c. All the others leave it out. A first run with the coupling lost most or all of the spin moments, or their order, so the values with it are from a repeat, which started from larger moments and ended lower in energy. A small change in an actinide's spin doesn't show that the coupling matters little.", "By their coarse meshes of k-points, the list's energies can be several meV off.", "The runs in the list of orders had another structure, spin state or filling of the orbitals than the ground state, so their energies don't measure the coupling of its spins.", "The magnetic order is undecided, since the lowest states are too close to rank with confidence. One of them has opposed spins and no net moment, and the values are for another.", "This is the lowest state found from 15 collinear starts. The list's distances and energies, per Pu, are from rougher runs with fewer k-points, on one structure close to the final one. With the two compared states relaxed and with the full k-points, the best other state (spins opposed in 2/3 of the pairs at 5.31 Å, half at 6.30 Å and 1/4 at 6.33 Å) lies 0.1 meV per Pu higher. In the rougher runs, an opposed order at +0.1 meV per Pu has a gap in r²SCAN that is 0.10 eV wider than parallel spins'. The list leaves out further states, from +44 up.", "Parallel spins gain 206 meV per Pu on leaving the crystal's symmetry, under which the electrons share a degenerate level's orbitals equally. That comes from filling some of those orbitals rather than others, together with the distortion, and mostly from the filling if the atoms hardly move.", "Spin–orbit coupling, which the search of orders leaves out, splits an f shell's levels by itself, so the real crystal may gain nothing by distorting.", "A distortion to a lower symmetry strains the crystal by up to 0.2% and shifts atoms by up to 0.03 Å, which is averaged out in the structure that is given. Before that averaging, Pu has 6 O (2 at 2.07, 2 at 2.08 and 2 at 2.10 Å)."]}}